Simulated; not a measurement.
{"formula": "NiIr2Se5", "space_group": "Cmcm", "property": "band gap", "method": {"name": "HSE06, without phonons or spin–orbit coupling", "program": "dft", "known_error": "In our tests HSE06 left no gap in two magnets that are measured to have one of about 1 eV or more."}, "notes": ["The calculation keeps the crystal's symmetry, so it could miss a gap that needs orbitals or charges to order, or atoms to pair.", "Spin–orbit coupling, which is left out, can open a gap in a partly filled 4d or 5d shell.", "An atomic sphere holds only a third to three quarters of a 4d or 5d ion's spin.", "The remaining notes are on the crystal's structure and ground state.", "Without a U, r²SCAN+rVV10 can turn an insulating sulfide or selenide with moments into a metal, as r²SCAN did GaV₄S₈ in our tests, though most such metals had no gap in HSE06 either.", "r²SCAN+rVV10 can give a metal moments that are too large, or that the real one lacks, and can choose the wrong order."], "values": {"band_gap_eV": 0.0, "sizes_of_the_largest_moments_within_atomic_spheres_μB": {"Ni": 0.93, "Ir": 0.1}}, "structure": {"cell": {"a": 3.601, "b": 12.258, "c": 15.158}, "sites": [["Ni", "4c", 0, 0.2024, 0.25], ["Ir", "8f", 0, 0.2814, 0.6057], ["Se", "4c", 0, 0.8278, 0.25], ["Se", "8f", 0, 0.0834, 0.1384], ["Se", "8f", 0, 0.3428, 0.0514]], "relaxed_in": "r²SCAN+rVV10", "starting_structure": "a calculated one from the Open Quantum Materials Database"}, "ground_state": {"method": "r²SCAN+rVV10", "program": "dft", "energy_above_hull_meV_per_atom": 120, "band_gap_eV": 0.0, "band_gap_with_spin_orbit_eV": 0.0, "magnetic_order": "antiferromagnetic"}, "notes_on_the_results": {"notes": ["The remaining notes are on the crystal's structure and ground state.", "Spin–orbit coupling takes the ground state's density of states at the Fermi level from 0.48 to 0.60 per eV per atom."]}, "run_times": {"this_property": ["HSE06 single point with band energies, 2 runs (16 atoms, 54 k-points, bands at 12 k-points, spin-polarised): 2.5 to 3.3 min each on 32 vCPUs (AMD EPYC).", "PBEsol+U single point, 2 runs (16 atoms, 12 k-points, spin-polarised): 14 to 17 s each on 4 vCPUs (AMD EPYC).", "PBEsol+U search for the lowest filling of the orbitals (16 atoms, 12 k-points, spin-polarised, light settings): 3.6 min on 4 vCPUs (AMD EPYC).", "Together these used 3.4 vCPU-hours."]}}